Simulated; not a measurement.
{"formula": "Zr2SeS3", "space_group": "C2/m", "property": "point defect", "of": {"defect": "Zr vacancy", "site": ["Zr", "4i", 0.2528, 0, 0.626]}, "method": {"name": "r²SCAN+rVV10 supercell at one k-point, searched from several starting structures in PBEsol, corrected for its size, and set against HSE06's band edges", "program": "VASP 6.6.1, with our DFT code for the band edges and the permittivity, and pydefect 0.10.1 for the correction"}, "notes": ["Charges from +2 to −4 were calculated, in a supercell of 48 atoms whose images lie 9.8 Å apart. There, at one mean-value k-point, away from Γ, VASP relaxed 51 defect structures with PBEsol, and then, with r²SCAN+rVV10, the best at each charge that the defect held. A relaxation stops, often at its first step in the second functional, once it is predicted to gain under 4 meV more in the first or 8 meV in the second, and that gain is counted. One that runs out of steps may have up to 50 meV left. The size correction (after Kumagai and Oba) uses a static permittivity of 5 to 46 by axis. Of two sites it is on the one that is lowest at a charge of −4, by 0.06 eV in PBEsol. Its other charges were started only there, and on another site its levels may differ."], "caution": "Some of these results are doubtful; see the notes after them.", "values": {"host_band_gap_eV": 1.34, "stable_charges": [2, 0, -2, -4], "further_charges_may_be_stable": true, "transition_levels": [{"charges": "+2/0", "above_valence_band_eV": 0.43, "below_conduction_band_eV": 0.91}, {"charges": "0/-2", "above_valence_band_eV": 0.97, "below_conduction_band_eV": 0.37}, {"charges": "-2/-4", "above_valence_band_eV": 1.13, "below_conduction_band_eV": 0.21}], "formation_energy_with_fermi_level_at_valence_band_top_eV": {"+2": 2.23, "0": 3.09, "-1": 4.81, "-2": 5.04, "-4": 7.3}, "formation_energy_with_fermi_level_in_mid_gap_eV": 3.09, "growth_for_these_energies": {"favours_the_defect": "most", "chemical_potentials_from_elements_at_0_K_eV": {"Zr": -4.17}, "in_equilibrium_with": ["the phases into which the crystal would decompose, in its place", "solid ZrS₂ from the Materials Project", "solid ZrSe₂ from the Materials Project", "solid ZrSe₂S from OQMD"]}, "opposite_growth": {"chemical_potentials_from_elements_at_0_K_eV": {"Zr": -2.79}, "in_equilibrium_with": ["the phases into which the crystal would decompose, in its place", "solid ZrS₂ from the Materials Project", "solid Zr₅S₈ (structure by analogy)"], "adds_to_formation_energy_eV": 1.37}}, "structure": {"cell": {"a": 16.075, "b": 3.707, "c": 12.832, "beta": 130.54}, "sites": [["Zr", "4i", 0.2457, 0, 0.1206], ["Zr", "4i", 0.2528, 0, 0.626], ["Se", "4i", 0.1209, 0, 0.6865], ["S", "4i", 0.1314, 0, 0.1949], ["S", "4i", 0.3677, 0, 0.0549], ["S", "4i", 0.3662, 0, 0.5518]], "relaxed_in": "r²SCAN+rVV10", "starting_structure": "a calculated one from the Alexandria database"}, "ground_state": {"method": "r²SCAN+rVV10", "program": "our DFT code", "energy_above_hull_meV_per_atom": 10, "magnetic_order": "none"}, "notes_on_the_results": {"notes": ["Aligned by the mean electrostatic potential, HSE06's valence-band top lies 0.24 eV below r²SCAN+rVV10's, and its conduction-band bottom 0.18 eV above r²SCAN+rVV10's, whose gap is 0.92 eV with the supercell's settings. Unless it is said below, a deep level stays put while those edges move, so its depth changes by that edge's shift.", "The level (+2/0) is where those two charges cross, but the charge +1 may be stable between them, since its electron might trap itself in so polar a crystal, and no distortion that would trap it was calculated. The charge of 0 may not be stable at all, since the state at a charge of +1 may lie lower. The level (0/−2) takes more than one electron at once (negative U), and there the charge −1 lies 0.75 eV higher. The level (−2/−4) takes more than one electron at once (negative U), and there the charge −3 lies 0.16 eV higher with its hole self-trapped (and its self-interaction taken out).", "At a charge of −4, its 5 nearest S (at first 2.55 to 2.57 Å away) move about 0.15 Å outwards, and its nearest Se (at first 2.69 Å away) moves about 0.05 Å outwards. At a charge of −2, its 5 nearest S (at first 2.55 to 2.57 Å away) move by up to 0.3 Å outwards and 0.6 Å inwards, and its nearest Se (at first 2.69 Å away) moves about 0.75 Å inwards, and one S and one Se have formed a bond of 2.26 Å. At a charge of 0, one Se atom nearby moves 2.2 Å, into the empty site, and then has 2 S at 2.28 Å. At a charge of +2, one Se atom nearby moves 2.9 Å, into the empty site, and then has 5 S at 2.22 to 2.57 Å.", "These energies put the crystal 10 meV per atom above its competing phases of other formulas, which is within the functional's error, so it is taken as level with them, which narrows the chemical potentials' range or fixes them.", "The following capture's numbers are only for information, and aren't settled, since one of its two states is never stable. At a charge of −3 the defect can capture an electron from the conduction-band bottom, which frees 0.37 eV. The atoms then move, by 2.6 amu^½ Å in mass-weighted distance, and give 0.34 eV to phonons, so the emission peaks at 0.04 eV. Of that relaxation, 0.09 eV is the correction for the cell's size, mostly for the ions' polarisation beyond it. The motion and its forces are only those within the cell. By the forces that set off that motion, the phonons' mean energy is 28 meV, and so the Huang–Rhys factor is 12. That makes the band 0.23 eV wide at half its height in the cold, and 0.33 eV at 300 K. The two states' parabolas cross 0.00 eV up, which is the classical barrier to capture without light. Any error in HSE06's gap passes into these energies. This capture is at the level (−3/−4), 0.97 eV above the valence-band top and 0.37 eV below the conduction-band bottom. That isn't among the levels above, since the state at a charge of −3 misses being stable by 0.16 eV where it comes nearest. In that state the hole traps itself. 56% of its orbital is on one Se, with 17% in all on two S nearby. The Se's 2 bonds to Zr, of 2.57 Å, lengthen by 0.11 Å.", "At a charge of −2 or above, the vacancy's holes can bond the anions around it in many ways. So further starting structures brought those anions together, or moved one towards the empty site. The most promising new structures, if any, were also relaxed in r²SCAN+rVV10, and count where it finds them clearly lower. A still lower one isn't ruled out. That near the conduction-band bottom, and at so high a charge, (−2/−4) may not lie in the gap at all, given the error of the correction for the cell's size.", "These further numbers aren't settled. By r²SCAN+rVV10's own states, at +2, +1, 0, −1, −2, −3 and −4, without the trapped one, (+2/+1) lies 0.03 eV inside the conduction band. A carrier in a wide orbital is counted from its band edge there, and moves with it from r²SCAN to HSE06. The energy of so spread a hole depends on the cell. At its one k-point, the perfect crystal's highest filled level lies 0.07 eV below the valence-band top.", "With the Fermi level at the valence-band top, the formation energy is 6.33 eV at a charge of −3. By these runs that charge is never stable.", "The size correction reaches 2.5 eV, so the energy at a charge of −4 is less sure. At a charge of +2 it has in effect become Se on Zr's site beside a vacancy of Se. No barrier to that change was calculated, so a plain vacancy may persist, with other levels. Only the nearest neighbours are listed, so longer bonds may be left out.", "The remaining notes are on the crystal's structure and ground state.", "At its size, the gap in r²SCAN+rVV10 is typically 20 to 40% too narrow, by our tests, and can be under half the real one."], "on_the_method": {"known_error": "This sort of defect wasn't checked systematically, but donors' levels deeper than 0.1 eV were 0.4 eV from measured ones on average, and anion vacancies' 0.6 eV; formation energies were 0.5 eV off for Schottky and Frenkel pairs, nearly all in halides, and a like calculation of neutral oxygen vacancies was 0.8 eV off."}}, "run_times": {"this_property": ["Our DFT code, r²SCAN single point, 2 runs (12 atoms): 14 s (36 k-points) and 24 s (135 k-points) on 4 vCPUs (AMD EPYC).", "Our DFT code, r²SCAN single point with band energies, 2 runs (12 atoms, 80 k-points): 9 s (bands at 69 k-points) and 15 s (bands at 157 k-points) on 16 vCPUs (AMD EPYC).", "Our DFT code, HSE06 single point with band energies (12 atoms, 60 k-points, bands at 4 k-points): 2.8 min on 16 vCPUs (AMD EPYC).", "Our DFT code, r²SCAN single point with band energies (12 atoms, 81 k-points, bands at 4 k-points): 12 s on 4 vCPUs (AMD EPYC).", "Our DFT code, r²SCAN DFPT Γ-point phonons, permittivity and Born charges with their ground state (12 atoms, 80 k-points, 320-point k-mesh for the density and further k-points of its own for the field's response): 2.5 min on 16 vCPUs (AMD EPYC).", "pydefect, finite-size charge corrections, 52 runs: 2 to 8 s each on 4 vCPUs (AMD EPYC), summing to 2.9 min.", "Its runs, timed or not, include those on the perfect crystal, and any on an element, but not those behind its hull of competing phases."]}}